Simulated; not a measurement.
{"title": "A matched pair for the selective deposition of Ru: RuO₄, with SiMe₂(NMe₂)₂ as the inhibitor, on Ru(0001) and on SiOCH", "precursor": "RuO₄ [ruthenium tetroxide]", "inhibitor": "SiMe₂(NMe₂)₂ [bis(dimethylamino)dimethylsilane]", "co-reactant": "H₂ [hydrogen]", "series": ["Selective deposition: each precursor, after SiMe₂(NMe₂)₂ [bis(dimethylamino)dimethylsilane], on two surfaces. The first is bare Ru(0001), and the second is methylated amorphous SiO₂ (a model of SiOCH), with 2.8 Si–CH₃ and 1.4 OH per nm²", "Selective deposition: RuO₄ [ruthenium tetroxide], after each inhibitor, on two surfaces. The first is bare Ru(0001), and the second is methylated amorphous SiO₂ (a model of SiOCH), with 2.8 Si–CH₃ and 1.4 OH per nm²"], "method": "Plane-wave PAW DFT, on periodic slabs. Learned potentials quenched any glass and proposed the poses and paths, and r²SCAN+rVV10 refined the lowest, so it gives the structures, bond lengths and charges. The other functionals' energies are single points on those structures, with hybrids only where the slab has a gap. A lower pose or path may exist, and only a few sorts of first reaction were searched. On a layer those were up to three sorts at what is left of the surface, and one attack on the inhibitor.", "known_errors": "Such calculations failed our test of whether they predict a measured selectivity. A kinetic rule, which we fixed beforehand, turned their energies into a call of growth on one surface, on the other, or with no selectivity. It was right for 22 of 50 published cases (44%), where always saying “no selectivity” is right for 25. Of the 25 selective cases it got 6 and had 3 backwards, and it called 9 of the other 25 selective. Where all the functionals agreed it was right for 19 of 38. On 24 further cases it got 11, as does that same guess. This tests the slabs, the energies and that rule together, and says nothing of any one energy's accuracy. The simpler comparisons of rates that are given here weren't tested themselves, and neither they nor the methods' agreement should be read as a forecast of whether or where a film grows. Each surface is one small, ideal patch, which is taken to stay as it is. A rate is that of the most reactive site that was found, however scarce, so a face with few such sites can seem as reactive as one with many. Steps, grain boundaries, dirt, later reactions, the precursor's decomposition in the gas and the growth of nuclei are left out, so a ratio of first steps' rates isn't a film's selectivity. This method's transition states missed our check against measurements: r²SCAN+rVV10 put 18 of 19, mostly of small molecules on silicon and metals, lower against the gas than experiments do, and was off by 0.38 eV on average (76% of their mean size, or 3.7 decades in a rate at 250 °C), and rev-vdW-DF2 by 0.30 eV (59%). A second check judged r²SCAN+rVV10's mean errors by pass marks that we fixed beforehand. Its measurements are mostly of small molecules, and its desorptions mostly of weakly bound ones, near 200 K. The 55 free-energy barriers to desorption from metals were 22% off, mostly too high, which passes, but is no better than guessing one value for all (rev-vdW-DF2 was 30% off, mostly too low, and misses). Without Au and Ag r²SCAN+rVV10's error is 32%, which would miss. The 31 on bare oxides and graphite were 18% off, which passes (rev-vdW-DF2 was 29% off, and misses). The 20 prefactors of desorption were 1.5 decades off, mostly too high, which only just passes, but is no better than guessing one value for all. The 16 free-energy barriers to a first reaction on metals were 26% off, mostly too low, which misses (rev-vdW-DF2 was 26% off, mostly too low, and misses). The 14 free-energy barriers to a layer's decomposition on metals were 51% off, mostly too high, which misses, and is no better than guessing one value for all (rev-vdW-DF2 was 50% off, and misses). The worst was four times too high, in a perfect layer that left its fragments no free site, and 3 more layers gave no value. The 10 chances that a precursor reacts at a collision were 4.2 decades off, too high in 8, which misses, and is no better than guessing one value for all (rev-vdW-DF2 was 4.0 decades off, too high in 8, and misses). About half of those references are our estimates from the dose that saturates a face, whereas the calculation is for its best site. The 12 chances that H₂ or CH₄ reacts at a collision with a metal were 1.6 decades off, too high in 12, which passes (rev-vdW-DF2 was 1.0 decades off, too high in 10, and passes). The 43 full layers' densities were 27% off, which misses. On metals the outcome was right for 42 of 43 molecules that react on heating, and 18 of 27 that leave whole, which misses. Another 5 of its slowest cases hadn't ended. No rate was checked for a precursor of Mo, Ru or Hf, on a native oxide, or for any precursor on a layer. The SiOCH slab may not be in its lowest form. ", "definitions": "Energies are electronic ones, in eV, with no zero-point term. A binding energy, a top and a reaction energy count from the surface and the molecule apart, and are negative where they lie lower. A reaction's top is its highest saddle, or what stands in for one, and its products may lie higher still. Its barrier is that top above the whole molecule's bound state, as it's given. No barrier was searched between that state and the gas or a path's start, so the desorption barrier is taken as the binding's size. A reaction's values are those of the site where its path was followed, and its product may lie lower at another. A table of the fastest reaction's rates takes each method's own fastest at each temperature. But on a layer each reaction's way in from the gas was followed too, and gives the top where it's the harder step. A layer's loss counts from the intact layer, with any co-reactant apart. It's that of one of the better-held molecules, so a weaker one may go sooner, and the last ones later. A method that has no value for it is given r²SCAN+rVV10's in the fates. Those and the uptakes are a freshly dosed layer's, before any co-reactant. A star marks what is bound to the surface, and ·H a molecule or ligand that has taken up a hydrogen.", "rates": {"about": "Rates are by transition-state theory, from each named method's energies on r²SCAN+rVV10's structures, with a value for each temperature. The spread is the range of the methods' logarithms. rev-vdW-DF2 and optB88-vdW are close kin, so their agreement shows little. Gases are ideal, with their translation, rigid rotation, symmetry number and spin. Calculated vibrations are r²SCAN+rVV10's harmonic ones, of the whole molecule and of the surface's light atoms that it engages. A small imaginary one counts as real, and any under 50 cm⁻¹ is raised to that. Vibrations from the clean face are r²SCAN+rVV10's harmonic ones for the same sort of state without the inhibitor, so they leave out any entropy that crowding takes. Estimated vibrations come from a rule of ours, which turns a gas's rigid motions into soft vibrations and is fitted to calculated ones, so their prefactors are only typical ones. On 919 calculated states, most of them outside that fit, it misses the free energy's thermal part by 12% on average (about 13-fold in a rate at 280 °C), and by far more with bulky ligands, so it's shifted to match a like calculated state where there is one. Every site is taken to cover 0.2 nm², to match the calculated one, to ignore its neighbours and to trap each molecule that strikes it while it's empty. Desorption follows from that by detailed balance. “At once” marks a constant over kT/h, about 10¹³ s⁻¹, where this theory fails and no spread is given. A reaction's rate is how fast an unreacted site is converted for good, if that were its only reaction. A product can fall back until its by-product leaves, or until a further step uses it up, which is assumed to take a second. Only the time that a site spends unreacted is counted, so a rate can exceed that step's. A reaction with no barrier, whose product lies below the bound molecule, is taken straight from the gas, with no wait as that molecule, so its rate is an upper limit. A layer's group that leaves as a molecule counts as lost only once it's in the gas. An H atom that splits off an arriving molecule on a metal is assumed not to return. The rate includes the wait for a molecule, so it can't exceed the collisions, and methods that all reach that limit may still differ on the barrier. Tunnelling, other conformers and a weakly bound molecule's free gliding are left out, so the spread isn't the whole error. These are single steps on an ideal face, and not rates of growth.", "celsius": [150, 250, 350], "pressures_Pa": {"precursor": 10, "inhibitor": 100, "co-reactant": 100}}, "surfaces": {"Ru(0001)": {"is": "bare Ru(0001)", "work_function_eV": {"r²SCAN+rVV10": 5.15}}, "SiOCH": {"is": "methylated amorphous SiO₂ (a model of SiOCH), with 2.8 Si–CH₃ and 1.4 OH per nm²", "note": "This is one patch of 1.5 nm² of one glass, whose sites differ from each other and from other patches'. It has strained small rings, and hollows about 5 Å deep. Its methyls are all on top, where a real low-k film also has them inside, and often pores.", "slab's_band_edges_from_the_vacuum_eV": {"r²SCAN+rVV10": {"highest_filled": -7.73, "lowest_empty": -1.43}, "HSE06-D3(BJ)": {"highest_filled": -8.57, "lowest_empty": -1.24}}}}, "precursor_on_the_clean_surfaces": {"Ru(0001)": {"cell": "1.01 nm², 64 atoms before the gas, 3×3 k-points and 540 eV", "doubts": ["Some of these results are doubtful; see the notes after them."], "whole_molecule": {"held_by": "9 bonds between its O and the face's Ru and 1 bond between its Ru and the face's Ru", "shortest_distances_Å": {"its O to the face's Ru": 2.13, "its Ru to the face's Ru": 2.78}, "its_most_stretched_bond": "Ru–O, by 17%", "bader_charge_of_the_bound_molecule_e": -1.9, "binding_energy_eV": {"r²SCAN+rVV10": -4.76, "rev-vdW-DF2": -4.09, "optB88-vdW": -4.15, "spread": "0.67 eV (14%)"}, "vibrations": "calculated", "desorption": {"log10_prefactor_per_second_at_250_C": 16.8, "log10_rate_constant_per_second": {"r²SCAN+rVV10": [-39.2, -28.5, -21.2], "rev-vdW-DF2": [-31.1, -21.9, -15.7], "optB88-vdW": [-31.9, -22.5, -16.2], "spread": [8.1, 6.6, 5.5]}}}, "fastest_reaction_by_r²SCAN+rVV10_at_250_C": {"equation": "RuO₄ → RuO₃* + O*", "doubts": ["Some of these results are doubtful; see the notes after them."], "sort": "scission of its Ru–O bond", "lengths_at_its_top_Å": {"Ru–O, parting": 2.31}, "bader_charge_of_the_gas's_atoms_at_its_end_e": -2.4, "barrier_eV": "Its top lies below the bound state that is given.", "top_eV": {"r²SCAN+rVV10": -5.26, "rev-vdW-DF2": -4.54, "optB88-vdW": -4.56, "spread": "0.72 eV (14%)"}, "reaction_energy_eV": {"r²SCAN+rVV10": -5.64, "rev-vdW-DF2": -4.83, "optB88-vdW": -4.86, "spread": "0.81 eV (14%)"}, "vibrations": "calculated", "notes_on_the_results": {"doubts": ["One of its bonds parts where no saddle was located, so its saddle is that of another stage.", "Its reaction energy is that of a lower form of the product, to which no way was calculated."]}}, "log10_rate_of_the_fastest_reaction_per_site_per_second": {"r²SCAN+rVV10": [4.3, 4.3, 4.2], "rev-vdW-DF2": [4.3, 4.3, 4.2], "optB88-vdW": [4.3, 4.3, 4.2], "spread": [0.0, 0.0, 0.0]}, "notes_on_the_results": {"doubts": ["The search for poses also met a reacted state (RuO₄ → RuO₂* + O* + O*) at about -6.7 eV in r²SCAN+rVV10, below the bound molecule and every product on the surface that is given. No path to it is given, so the molecule may be held more firmly than these values and rates suggest.", "One of its paths starts from a minimum at about -5.3 eV in r²SCAN+rVV10, which lies below the bound molecule but wasn't counted as whole. A molecule that settles there is held more firmly, and may face higher barriers, than is given."]}}, "SiOCH": {"cell": "1.45 nm², 109 atoms before the gas, 1×1 k-points and 540 eV", "doubts": ["Some of these results are doubtful; see the notes after them."], "whole_molecule": {"held_by": "1 hydrogen bond between its O and the face's H", "shortest_distances_Å": {"its O to the face's H": 2.04}, "bader_charge_of_the_bound_molecule_e": -0.03, "binding_energy_eV": {"r²SCAN+rVV10": -0.6, "rev-vdW-DF2": -0.48, "optB88-vdW": -0.69, "HSE06-D3(BJ)": -0.7, "ωB97M-V": -0.58, "spread": "0.22 eV (37%)"}, "vibrations": "calculated", "desorption": {"log10_prefactor_per_second_at_250_C": 15.4, "log10_rate_constant_per_second": {"r²SCAN+rVV10": [9.5, 10.7, 11.4], "rev-vdW-DF2": [11.0, 11.9, 12.5], "optB88-vdW": [8.5, 9.8, 10.7], "HSE06-D3(BJ)": [8.4, 9.8, 10.6], "ωB97M-V": [9.8, 10.9, 11.6], "spread": [2.6, 2.1, 1.9]}}}, "fastest_reaction_by_r²SCAN+rVV10_at_250_C": {"equation": "C–H* + RuO₄ → C–(RuO₄·H)*", "doubts": ["Some of these results are doubtful; see the notes after them."], "sort": "addition of the face's C–H to two of its oxo ligands", "lengths_at_its_top_Å": {"C–H, parting": 1.49, "H–O, forming": 1.12, "O–C, forming": 2.27}, "bader_charge_of_the_gas's_atoms_at_its_end_e": -1.21, "barrier_eV": {"r²SCAN+rVV10": 1.39, "rev-vdW-DF2": 1.3, "optB88-vdW": 1.37, "HSE06-D3(BJ)": 1.3, "ωB97M-V": 1.37, "spread": "0.09 eV (6%)"}, "top_eV": {"r²SCAN+rVV10": 0.78, "rev-vdW-DF2": 0.83, "optB88-vdW": 0.68, "HSE06-D3(BJ)": 0.6, "ωB97M-V": 0.79, "spread": "0.23 eV (29%)"}, "reaction_energy_eV": {"r²SCAN+rVV10": -1.36, "rev-vdW-DF2": -1.07, "optB88-vdW": -1.23, "HSE06-D3(BJ)": -2.16, "ωB97M-V": -2.54, "spread": "1.47 eV (108%)"}, "vibrations": "calculated", "log10_prefactor_per_second_at_250_C": 11.5, "notes_on_the_results": {"doubts": ["Its reaction energy is that of a lower form of the product, to which no way was calculated."]}}, "log10_rate_of_the_fastest_reaction_per_site_per_second": {"r²SCAN+rVV10": [-8.9, -7.2, -6.0], "rev-vdW-DF2": [-9.5, -7.7, -6.4], "optB88-vdW": [-7.7, -6.3, -5.2], "HSE06-D3(BJ)": [-6.7, -5.4, -4.5], "ωB97M-V": [-9.0, -7.3, -6.1], "spread": [2.8, 2.3, 1.9]}, "other_reactions": [{"equation": "O–H* + RuO₄ → O–RuO₃(OH)*", "r²SCAN+rVV10": {"top_eV": 0.74, "reaction_energy_eV": 0.54}, "notes_on_the_results": {"doubts": ["At 250 °C its product mostly falls back."]}}], "notes_on_the_results": {"doubts": ["The search for poses also met a reacted state at about -1.7 eV in r²SCAN+rVV10, below the bound molecule and every product on the surface that is given. No path to it is given, so the molecule may be held more firmly than these values and rates suggest."]}}}, "inhibitor_on_the_clean_surfaces": {"Ru(0001)": {"cell": "1.01 nm², 64 atoms before the gas, 3×3 k-points and 510 eV", "whole_molecule": {"held_by": "2 bonds between its N and the face's Ru", "shortest_distances_Å": {"its N to the face's Ru": 2.3}, "its_most_stretched_bond": "Si–N, by 4%", "bader_charge_of_the_bound_molecule_e": 0.05, "binding_energy_eV": {"r²SCAN+rVV10": -2.08, "rev-vdW-DF2": -1.63, "optB88-vdW": -1.66, "spread": "0.45 eV (22%)"}, "vibrations": "calculated", "desorption": {"log10_prefactor_per_second_at_250_C": 20.5, "log10_rate_constant_per_second": {"r²SCAN+rVV10": [-3.6, 1.0, 4.1], "rev-vdW-DF2": [1.7, 5.3, 7.8], "optB88-vdW": [1.4, 5.0, 7.5], "spread": [5.3, 4.3, 3.7]}}}, "fastest_reaction_by_r²SCAN+rVV10_at_250_C": {"equation": "SiMe₂(NMe₂)₂ → C₆H₁₇N₂Si* + H*, by C–H scission", "doubts": ["Some of these results are doubtful; see the notes after them."], "sort": "scission of one of its C–H bonds", "lengths_at_its_top_Å": {"C–H, parting": 1.42}, "bader_charge_of_the_gas's_atoms_at_its_end_e": -0.55, "barrier_eV": {"r²SCAN+rVV10": 0.23, "rev-vdW-DF2": 0.26, "optB88-vdW": 0.39, "spread": "0.16 eV (70%)"}, "top_eV": {"r²SCAN+rVV10": -1.84, "rev-vdW-DF2": -1.37, "optB88-vdW": -1.27, "spread": "0.57 eV (31%)"}, "reaction_energy_eV": {"r²SCAN+rVV10": -2.75, "rev-vdW-DF2": -2.23, "optB88-vdW": -2.15, "spread": "0.60 eV (22%)"}, "vibrations": "calculated", "log10_prefactor_per_second_at_250_C": 12.3, "notes_on_the_results": {"doubts": ["Its reaction energy is that of a lower form of the product, to which no way was calculated."]}}, "log10_rate_of_the_fastest_reaction_per_site_per_second": {"r²SCAN+rVV10": [5.3, 5.3, 5.2], "rev-vdW-DF2": [5.3, 5.3, 5.2], "optB88-vdW": [5.3, 5.3, 5.2], "spread": [0.0, 0.0, 0.0]}, "other_reactions": [{"equation": "SiMe₂(NMe₂)₂ → SiMe₂(NMe₂)* + NMe₂*", "r²SCAN+rVV10": {"top_eV": -1.46, "reaction_energy_eV": -2.41}, "notes_on_the_results": {"doubts": ["At 250 °C its product mostly falls back."]}}]}, "SiOCH": {"cell": "1.45 nm², 109 atoms before the gas, 1×1 k-points and 540 eV", "whole_molecule": {"held_by": "1 hydrogen bond between its N and the face's H", "shortest_distances_Å": {"its N to the face's H": 1.6}, "bader_charge_of_the_bound_molecule_e": 0.1, "binding_energy_eV": {"r²SCAN+rVV10": -0.92, "rev-vdW-DF2": -0.86, "optB88-vdW": -1.1, "HSE06-D3(BJ)": -0.95, "ωB97M-V": -0.9, "spread": "0.24 eV (26%)"}, "vibrations": "calculated", "desorption": {"log10_prefactor_per_second_at_250_C": 18.3, "log10_rate_constant_per_second": {"r²SCAN+rVV10": [8.5, 10.4, 11.6], "rev-vdW-DF2": [9.1, 10.8, 12.0], "optB88-vdW": [6.3, 8.6, 10.1], "HSE06-D3(BJ)": [8.0, 10.0, 11.3], "ωB97M-V": [8.6, 10.5, 11.7], "spread": [2.8, 2.2, 1.9]}}}, "fastest_reaction_by_r²SCAN+rVV10_at_250_C": {"equation": "O–H* + SiMe₂(NMe₂)₂ → O–SiMe₂(NMe₂)* + HNMe₂", "sort": "exchange of its NMe₂ with the face's O–H", "lengths_at_its_top_Å": {"O–H, parting": 1.72, "H–N, forming": 1.04, "Si–O, forming": 2.26}, "barrier_eV": {"r²SCAN+rVV10": 0.56, "rev-vdW-DF2": 0.56, "optB88-vdW": 0.52, "HSE06-D3(BJ)": 0.6, "ωB97M-V": 0.48, "spread": "0.12 eV (21%)"}, "top_eV": {"r²SCAN+rVV10": -0.36, "rev-vdW-DF2": -0.31, "optB88-vdW": -0.58, "HSE06-D3(BJ)": -0.35, "ωB97M-V": -0.42, "spread": "0.27 eV (75%)"}, "reaction_energy_with_the_by_product_in_the_gas_eV": {"r²SCAN+rVV10": -1.1, "rev-vdW-DF2": -1.01, "optB88-vdW": -1.2, "HSE06-D3(BJ)": -1.18, "ωB97M-V": -1.14, "spread": "0.19 eV (17%)"}, "desorption_barrier_of_the_by_product_eV": {"r²SCAN+rVV10": 0.42, "rev-vdW-DF2": 0.39, "optB88-vdW": 0.57, "HSE06-D3(BJ)": 0.47, "ωB97M-V": 0.46, "spread": "0.18 eV (43%)"}, "vibrations": "calculated", "log10_prefactor_per_second_at_250_C": 11.1}, "log10_rate_of_the_fastest_reaction_per_site_per_second": {"r²SCAN+rVV10": [0.3, -0.2, -0.5], "rev-vdW-DF2": [-0.3, -0.6, -0.9], "optB88-vdW": [2.9, 2.0, 1.3], "HSE06-D3(BJ)": [0.3, -0.2, -0.5], "ωB97M-V": [1.1, 0.5, 0.1], "spread": [3.2, 2.6, 2.2]}}}, "inhibitor_layers": {"Ru(0001)": {"form": "a layer of SiC₆H₁₇N₂ from SiMe₂(NMe₂)₂, held by C–Ru and N–Ru bonds (SiMe₂(NMe₂)₂ → SiC₆H₁₇N₂* + ½ H₂)", "molecules_in_the_cell": 3, "molecules_per_nm2": 1.9, "height_Å": 5.5, "bonds_to_the_face": {"C–Ru": {"for_each_molecule": 1.7, "mean_Å": 2.22}, "N–Ru": {"for_each_molecule": 1.3, "mean_Å": 2.29}}, "share_of_the_face_hidden_from_above": 0.93, "widest_opening_from_above_Å": 1.3, "widest_opening_with_one_missing_Å": 5.4, "energy_of_adding_the_first_eV": {"r²SCAN+rVV10": -2.2, "rev-vdW-DF2": -1.79, "optB88-vdW": -1.77, "spread": "0.43 eV (20%)"}, "loss_by_heat": {"equation": "C₆H₁₇N₂Si* → CH₂* + C₅H₁₅N₂Si*", "doubts": ["Only the scission of one of each molecule's Si–C bonds was searched. Its other bonds may part far sooner.", "Some of these results are doubtful; see the notes after them."], "top_eV": {"r²SCAN+rVV10": 0.22, "rev-vdW-DF2": 0.22, "optB88-vdW": 0.38, "spread": "0.16 eV (73%)"}, "reaction_energy_eV": {"r²SCAN+rVV10": -0.59, "rev-vdW-DF2": -0.53, "optB88-vdW": -0.32, "spread": "0.27 eV (46%)"}, "vibrations": "calculated and estimated", "log10_rate_of_crossing_its_top_per_molecule_per_second": {"r²SCAN+rVV10": [10.8, 11.1, 11.4], "rev-vdW-DF2": [10.8, 11.2, 11.4], "optB88-vdW": [8.9, 9.6, 10.1], "spread": [1.9, 1.6, 1.3]}, "notes_on_the_results": {"doubts": ["By r²SCAN+rVV10 at 250 °C its product mostly falls back, so its rate of crossing is an upper limit on its decomposing by this path.", "In C₆H₁₇N₂Si* → CH₂* + C₅H₁₅N₂Si* nothing was followed to the gas. Its products were reached by no joined path, and may still lie far above their lowest places. So the molecule may decompose nearly as fast as it crosses that top.", "Its reaction energy is that of a lower form of the product, to which no way was calculated."]}}, "loss_by_H₂": {"equation": "C₆H₁₇N₂Si* + H₂ → SiMe₂(NMe₂)₂ + H*", "doubts": ["Some of these results are doubtful; see the notes after them."], "top_eV": {"r²SCAN+rVV10": 0.23, "rev-vdW-DF2": 0.31, "optB88-vdW": 0.35, "spread": "0.12 eV (52%)"}, "reaction_energy_with_the_by_product_in_the_gas_eV": {"r²SCAN+rVV10": 0.63, "rev-vdW-DF2": 0.38, "optB88-vdW": 0.56, "spread": "0.25 eV (40%)"}, "vibrations": "calculated", "log10_rate_per_molecule_per_second": {"r²SCAN+rVV10": [0.7, 1.6, 2.1], "rev-vdW-DF2": [0.1, 0.9, 1.4], "optB88-vdW": [-0.5, 0.5, 1.1], "spread": [1.2, 1.1, 1.0]}, "notes_on_the_results": {"doubts": ["The layer is crowded, in that its weakest molecule gains 1.4 eV less than a lone one in r²SCAN+rVV10. Any one molecule's loss can relieve that, so a fast loss may only thin the layer."]}}}, "SiOCH": {"form": "a layer of SiC₄H₁₂N from SiMe₂(NMe₂)₂, held by Si–O bonds, in place of some of the face's H (SiMe₂(NMe₂)₂ + H* → SiC₄H₁₂N* + C₂H₇N)", "doubts": ["Some of these results are doubtful; see the notes after them."], "molecules_in_the_cell": 1, "molecules_per_nm2": 0.7, "height_Å": 3.2, "bonds_to_the_face": {"Si–O": {"for_each_molecule": 1.0, "mean_Å": 1.64}}, "share_of_the_face_hidden_from_above": 0.26, "widest_opening_from_above_Å": 9.1, "face's_protons_left_in_the_cell": {"O–H": 1}, "energy_of_adding_the_first_eV": {"r²SCAN+rVV10": -1.12, "rev-vdW-DF2": -1.04, "optB88-vdW": -1.25, "HSE06-D3(BJ)": -1.21, "ωB97M-V": -1.17, "spread": "0.21 eV (19%)"}, "loss_by_H₂": {"equation": "C₄H₁₂NSi* + H₂ → C₄H₁₃NSi + H*", "top_eV": {"r²SCAN+rVV10": 2.5, "rev-vdW-DF2": 2.39, "optB88-vdW": 2.48, "HSE06-D3(BJ)": 2.52, "ωB97M-V": 2.64, "spread": "0.25 eV (10%)"}, "reaction_energy_with_the_by_product_in_the_gas_eV": {"r²SCAN+rVV10": 1.63, "rev-vdW-DF2": 1.53, "optB88-vdW": 1.8, "HSE06-D3(BJ)": 1.63, "ωB97M-V": 1.66, "spread": "0.27 eV (17%)"}, "vibrations": "calculated", "log10_rate_per_molecule_per_second": {"r²SCAN+rVV10": [-27.3, -21.5, -17.5], "rev-vdW-DF2": [-25.9, -20.4, -16.6], "optB88-vdW": [-27.0, -21.2, -17.3], "HSE06-D3(BJ)": [-27.5, -21.6, -17.6], "ωB97M-V": [-28.9, -22.8, -18.6], "spread": [3.0, 2.4, 2.0]}}, "notes_on_the_results": {"doubts": ["The layer that we call full hides 26% of the face, not counting the face's own groups, and has an opening 9.1 Å wide. One more molecule can be added, and only our criterion on its energy stops the layer there."]}}}, "precursor_on_a_full_layer": {"Ru(0001)": {"note": "These take the layer as given, though r²SCAN+rVV10 doesn't show it to stay at 150 or 250 or 350 °C.", "cell": "1.57 nm², with 178 atoms in the slab and its layer, 2×2 k-points and a cutoff of 540 eV", "doubts": ["Some of these results are doubtful; see the notes after them."], "not_searched": ["No further reaction was searched, since in the learned potential the precursor reacts freely with the face itself."], "whole_molecule": {"held_by": "the charge that it has traded with the surface, with no bond or hydrogen bond, going by distances", "shortest_distances_Å": {"its O to an inhibitor's H": 2.16}, "height_of_its_Ru_above_the_undisturbed_layer's_highest_heavy_atom_Å": 0.1, "bader_charge_of_the_bound_molecule_e": -0.82, "binding_energy_eV": {"r²SCAN+rVV10": -1.58, "rev-vdW-DF2": -1.3, "optB88-vdW": -1.48, "spread": "0.28 eV (18%)"}, "vibrations": "estimated", "desorption": {"log10_prefactor_per_second_at_250_C": 15.4, "log10_rate_constant_per_second": {"r²SCAN+rVV10": [-2.1, 1.3, 3.5], "rev-vdW-DF2": [1.2, 4.0, 5.8], "optB88-vdW": [-0.9, 2.2, 4.3], "spread": [3.3, 2.7, 2.3]}}}, "fastest_reaction_by_r²SCAN+rVV10_at_250_C": {"doubts": ["Its top is a structure with a sum of its reacting bonds' lengths held where, in DFT's own scan along that, the force on its spring changed sign.", "Some of these results are doubtful; see the notes after them."], "sort": "scission of its Ru–O bond", "lengths_at_its_top_Å": {"Ru–O, parting": 2.49}, "barrier_eV": "Its top lies below the bound state that is given.", "top_eV": {"r²SCAN+rVV10": -4.3, "rev-vdW-DF2": -3.61, "optB88-vdW": -3.72, "spread": "0.69 eV (16%)"}, "reaction_energy_eV": {"r²SCAN+rVV10": -5.75, "rev-vdW-DF2": -5.01, "optB88-vdW": -5.11, "spread": "0.74 eV (13%)"}, "vibrations": "from the clean face and estimated", "notes_on_the_results": {"doubts": ["A constrained structure stands in for its transition state, so its rate is rough.", "The search moved inhibitors by up to 2.4 Å across the face, and the energies include that. No barrier to those moves was calculated, so the layer may block more than this shows.", "Other bonds changed too, or an inhibitor was pushed up, and the energies include that."]}}, "log10_rate_of_the_fastest_reaction_per_site_per_second": {"r²SCAN+rVV10": [4.3, 4.3, 4.2], "rev-vdW-DF2": [4.3, 4.3, 4.2], "optB88-vdW": [4.3, 4.3, 4.2], "spread": [0.0, 0.0, 0.0]}, "other_reactions": [{"equation": "RuO₄ → its products* (Ru–O parted)", "doubts": ["Some of these results are doubtful; see the notes after them."], "r²SCAN+rVV10": {"reaction_energy_eV": -5.63}, "notes_on_the_results": {"doubts": ["No barrier was found.", "That nothing hinders its way from the gas is the learned potential's finding alone.", "The search moved inhibitors by up to 2.4 Å across the face, and the energies include that. No barrier to those moves was calculated, so the layer may block more than this shows."]}}], "notes_on_the_results": {"doubts": ["The bound precursor is partly or wholly an ion, with no bond to the face or the layer. Such ions repel, so this binding holds only for about one to a cell, and doesn't show that they would fill the sites. No hybrid checked that transfer of charge, which semilocal functionals tend to overstate."]}}, "SiOCH": {"cell": "1.45 nm², with 126 atoms in the slab and its layer, 1×1 k-points and a cutoff of 540 eV", "not_searched": ["The clean face's reaction O–H* + RuO₄ → O–RuO₃(OH)* wasn't searched here."], "whole_molecule": {"held_by": "no bond or hydrogen bond, going by distances", "shortest_distances_Å": {"its O to the face's Si": 3.11}, "height_of_its_Ru_above_the_undisturbed_layer's_highest_heavy_atom_Å": -2.0, "bader_charge_of_the_bound_molecule_e": -0.19, "binding_energy_eV": {"r²SCAN+rVV10": -0.56, "rev-vdW-DF2": -0.4, "optB88-vdW": -0.61, "HSE06-D3(BJ)": -0.48, "spread": "0.21 eV (37%)"}, "vibrations": "estimated", "desorption": {"log10_prefactor_per_second_at_250_C": 15.4, "log10_rate_constant_per_second": {"r²SCAN+rVV10": [10.0, 11.1, 11.8], "rev-vdW-DF2": [11.9, 12.6, 13.0], "optB88-vdW": [9.4, 10.6, 11.4], "HSE06-D3(BJ)": [11.0, 11.8, 12.4], "spread": [2.5, 2.0, 1.6]}}}, "fastest_reaction_by_r²SCAN+rVV10_at_250_C": {"equation": "[C₄H₁₁NSi]H* + RuO₄ → [C₄H₁₁NSi]ORuO₂(OH)*, where the inhibitor's group is in square brackets", "doubts": ["Some of these results are doubtful; see the notes after them."], "sort": "an attack at a C–H bond of the inhibitor's, whose carbon is bonded to N", "lengths_at_its_top_Å": {"C–H, parting": 1.33, "H–O, forming": 1.27, "C–O, forming": 2.93}, "barrier_eV": {"r²SCAN+rVV10": 0.38, "rev-vdW-DF2": 0.27, "optB88-vdW": 0.33, "HSE06-D3(BJ)": 0.23, "spread": "0.15 eV (39%)"}, "top_eV": {"r²SCAN+rVV10": -0.18, "rev-vdW-DF2": -0.14, "optB88-vdW": -0.28, "HSE06-D3(BJ)": -0.25, "spread": "0.14 eV (78%)"}, "reaction_energy_eV": {"r²SCAN+rVV10": -1.5, "rev-vdW-DF2": -1.2, "optB88-vdW": -1.32, "HSE06-D3(BJ)": -2.29, "spread": "1.09 eV (73%)"}, "vibrations": "calculated and estimated", "log10_prefactor_per_second_at_250_C": 12.5, "notes_on_the_results": {"doubts": ["By r²SCAN+rVV10 at 250 °C its product mostly falls back, so its rate rests on the assumed further step, and would be higher if that is quicker."]}}, "log10_rate_of_the_fastest_reaction_per_site_per_second": {"r²SCAN+rVV10": [3.3, 0.4, -1.7], "rev-vdW-DF2": [0.0, -2.5, -4.1], "optB88-vdW": [1.5, -1.2, -3.1], "HSE06-D3(BJ)": [4.1, 3.8, 3.4], "spread": [4.1, 6.3, 7.5]}, "other_reactions": [{"equation": "C–H* + RuO₄ → C–(RuO₄·H)*", "r²SCAN+rVV10": {"top_eV": 0.84, "reaction_energy_eV": -0.88}}]}}, "precursor_on_a_layer_with_one_molecule_missing": {"Ru(0001)": {"note": "These take the layer as given, though r²SCAN+rVV10 doesn't show it to stay at 150 or 250 or 350 °C.", "cell": "1.57 nm², with 152 atoms in the slab and its layer, 2×2 k-points and a cutoff of 540 eV", "not_searched": ["No further reaction was searched, since in the learned potential the precursor reacts freely with the face itself."], "whole_molecule": {"held_by": "bonding of its O to the face's Ru", "shortest_distances_Å": {"its O to the face's Ru": 1.95}, "height_of_its_Ru_above_the_undisturbed_layer's_highest_heavy_atom_Å": -2.0, "bader_charge_of_the_bound_molecule_e": -1.58, "binding_energy_eV": {"r²SCAN+rVV10": -4.93, "rev-vdW-DF2": -4.32, "optB88-vdW": -4.46, "spread": "0.61 eV (12%)"}, "vibrations": "estimated", "desorption": {"log10_prefactor_per_second_at_250_C": 17.7, "log10_rate_constant_per_second": {"r²SCAN+rVV10": [-40.8, -29.6, -22.0], "rev-vdW-DF2": [-33.6, -23.7, -17.1], "optB88-vdW": [-35.2, -25.1, -18.2], "spread": [7.2, 5.9, 4.9]}}}, "fastest_reaction_by_r²SCAN+rVV10_at_250_C": {"equation": "RuO₄ → its products* (Ru–O parted)", "doubts": ["Some of these results are doubtful; see the notes after them."], "sort": "the reaction of a pose as DFT relaxed it", "reaction_energy_eV": {"r²SCAN+rVV10": -6.09, "rev-vdW-DF2": -5.41, "optB88-vdW": -5.48, "spread": "0.68 eV (11%)"}, "vibrations": "estimated", "notes_on_the_results": {"doubts": ["No barrier was found on the path to its product, so its rate is an upper limit.", "That nothing hinders its way from the gas is the learned potential's finding alone."]}}, "log10_rate_of_the_fastest_reaction_per_site_per_second": {"r²SCAN+rVV10": [4.3, 4.3, 4.2], "rev-vdW-DF2": [4.3, 4.3, 4.2], "optB88-vdW": [4.3, 4.3, 4.2], "spread": [0.0, 0.0, 0.0]}, "other_reactions": [{"equation": "RuO₄ → RuO₃* + O*", "doubts": ["Some of these results are doubtful; see the notes after them."], "r²SCAN+rVV10": {"top_eV": -5.75, "reaction_energy_eV": -5.88}, "notes_on_the_results": {"doubts": ["Its saddle wasn't followed down to the reactants and the products."]}}]}, "SiOCH": "The cell holds one molecule, so this is the clean surface."}, "comparison": {"about": "These are calculated steps on ideal slabs, and no forecast of whether or where a film grows, even where the methods agree. A rule that we built on such steps called 22 of 50 published cases of selective deposition rightly (44%), where always saying “no selectivity” gets 25. What follows comes from the same states as the rates above. The precursor's uptake is how often an empty site gains it for at least a second. Where the bound molecule stays that long, every collision is assumed to count, less any that a calculated saddle before that state turns back. Otherwise it's the collisions times the chance of its likeliest reaction that leaves its central atom there. It has a range where a product can fall back or carry that atom off, or where the whole molecule, if it ignored its neighbours, would fill most sites but leaves within a second, as the further step that uses that state up takes a second or no time. Where r²SCAN+rVV10 has a by-product leave within that second, its calculated exit is the further step, and gives no range. By our own criterion the inhibitor stays where a lone molecule takes the layer's form within 100 s at 100 Pa, and then can't return to the gas within a second. A form that loses an H to a metal, or an acidic one to a bare metallic nitride's N or a metal's adsorbed O (whose hop to the metal is assumed), stays instead unless it's over 0.2 eV uphill in free energy, with that H adsorbed or gone as H₂ at 0.1 Pa, and always where we lack the H's energy. The layer is then taken to be complete, unless heat removes one of its molecules, or takes one over the top of a scission on a metal (other than a β hydrogen's), within a second, which may only thin it, and the precursor then has no rate. Nor has it where a form that wouldn't last crosses such a top, or loses one of two fragments other than H, sooner than it returns to the gas. Otherwise, where no form stays the surface is taken to be clean, though a few molecules may still break there, and where only another form does, whose layer wasn't calculated, the precursor has no rate. A layer is full by our own cut-off on what a further molecule gains, and a missing molecule's site is as it was before the inhibitor came. Further bonds, cross-links and reactions of a molecule's leftover ligands are left out, and only a few sorts of loss were searched. A form that has given off a by-product is assumed not to return, though on a hydroxylated oxide it might, by taking a neighbouring OH's proton.", "the_inhibitor's_fate": {"Ru(0001)": {"note": "These leave out a possible way of decomposing, which wasn't searched.", "r²SCAN+rVV10": ["thins or decomposes", "thins or decomposes", "thins or decomposes"], "rev-vdW-DF2": ["thins or decomposes", "thins or decomposes", "thins or decomposes"], "optB88-vdW": ["thins or decomposes", "thins or decomposes", "thins or decomposes"]}, "SiOCH": {"note": "These leave out its decomposition, which has no calculated rate.", "r²SCAN+rVV10": ["stays", "stays", "stays"], "rev-vdW-DF2": ["stays", "stays", "stays"], "optB88-vdW": ["stays", "stays", "stays"], "HSE06-D3(BJ)": ["stays", "stays", "stays"], "ωB97M-V": ["stays", "stays", "stays"]}}, "log10_of_the_precursor's_uptake_on_Ru(0001)_over_that_on_SiOCH": {"without the inhibitor": {"r²SCAN+rVV10": [13.2, 11.5, 10.2], "rev-vdW-DF2": [13.8, 11.9, 10.6], "optB88-vdW": [12.0, 10.5, 9.5], "spread": [1.8, 1.4, 1.1]}}, "at_250_C": {"the inhibitor": "By r²SCAN+rVV10, on Ru(0001) the inhibitor thins or decomposes, and on SiOCH it stays. On Ru(0001) heat breaks up a better-held molecule of the layer in very roughly 10^-11 s (C₆H₁₇N₂Si* → CH₂* + C₅H₁₅N₂Si*, -0.6 eV), though its fragments may rejoin. What that leaves can differ from the calculated gap. On Ru(0001) H₂ removes a better-held molecule of the layer in about 10^-2 s (C₆H₁₇N₂Si* + H₂ → SiMe₂(NMe₂)₂ + H*, +0.6 eV), which may only thin it, as it's crowded. What that leaves can differ from the calculated gap. On SiOCH one more molecule would still lower the free energy, by about 0.5 eV, so a real layer may be denser, and may block better. On SiOCH the layer that we call full hides only 26% of the face, not counting any groups of the face's own. On SiOCH each of its molecules keeps a reactive group on its Si, whose further reactions are left out. On SiOCH no rate is given for the layer's loss by heat.", "without the inhibitor": "By r²SCAN+rVV10, on Ru(0001) the precursor binds by 4.8 eV and stays, and is assumed to be taken up at every collision, which is an upper limit, as any barrier on its way in is left out. On SiOCH the precursor is taken up by reacting (C–H* + RuO₄ → C–(RuO₄·H)*), at about 10^-7 s⁻¹. On SiOCH a reaction whose path wasn't found could be faster. Its calculated uptake is at least tenfold faster on Ru(0001) by all 3 methods."}}}